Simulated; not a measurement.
{"formula": "AgAlGeSe4", "space_group": "I-4", "property": "spin–orbit splittings at the band edges", "method": {"name": "r²SCAN with spin–orbit coupling", "program": "dft", "known_error": "In our tests on 11 semiconductors with no atom heavier than tellurium, r²SCAN's split-off energies were typically 5% under the measured ones (in Carrier and Wei, arXiv:cond-mat/0403409), while its gaps are usually too narrow, and its spin splittings have had only one test against measurement (Sakano et al., arXiv:1205.3005)."}, "notes": ["The bands, and so the gap, were made self-consistent with spin–orbit coupling, with no atom moved.", "Coordinates of k are in the reciprocal axes of the conventional cell.", "The remaining notes are on the crystal's structure and ground state.", "r²SCAN+rVV10 puts Cu's and Ag's filled d levels too high, so such a compound's gap is typically 0.6 to 1.1 eV too narrow, and can close."], "values": {"r²SCAN_gap_without_the_coupling_eV": 1.86, "r²SCAN_gap_with_the_coupling_eV": 1.84, "valence_top_at": "near k = (0.62, 0.08, 0)", "conduction_bottom_at": "near k = (0.5, 0.49, 0.01)", "valence_spin_splitting_meV": 24, "conduction_spin_splitting_meV": 2, "conduction_spin_splitting_coefficient_α_eV_Å": 0.08}, "measured": ["Measured on AgAlGeSe4 (phase not stated): band gap 2.02 eV.", "Measured on AgAlGeSe4 (phase not stated): optical gap 2.02 eV (298 K)."], "structure": {"cell": {"a": 5.898, "c": 10.236}, "sites": [["Ag", "2a", 0, 0, 0], ["Al", "2b", 0, 0, 0.5], ["Ge", "2c", 0, 0.5, 0.25], ["Se", "8g", 0.2313, 0.2355, 0.3632]], "relaxed_in": "r²SCAN+rVV10", "starting_structure": "a calculated one from the Alexandria database"}, "ground_state": {"method": "r²SCAN+rVV10", "program": "dft", "energy_above_hull_meV_per_atom": 3, "magnetic_order": "none"}, "notes_on_the_results": {"notes": ["Without the coupling, neither edge is a threefold level that lies clear of the other bands, so no split-off energy is given.", "Spins at the valence edge: the band's two branches lie 24 meV apart. The edge is a valley away from the k-points at which time reversal makes them meet, so it has no linear coefficient. Of such points the band comes nearest to the edge at Γ, 101 meV lower, near which its branches part by 2αk, with α of 0.26 eV Å across [0 0 1] and next to nothing along it.", "Spins at the conduction edge: the band's two branches lie 1.8 meV apart. The edge lies 0.013 Å⁻¹ from the zone-boundary point k = (0.5, 0.5, 0), where time reversal makes them meet, and under 1 meV lower than the band there. Near that point they part by 2αk, with a linear coefficient α of 0.08 eV Å along [1 2 0] and under 0.05 across it. The spins point towards the point or away from it, in a radial pattern. Their component along any one axis makes up at most 71% of their squared length, with each direction of k weighted by its splitting squared. The points that are equivalent to it, or nearly, have other axes, and over them all the share is 45%. Rashba's pattern makes up 5% of the spins' squared length, with the same weights."]}, "run_times": {"this_property": ["r²SCAN single point, 2 runs (7 atoms): 10 s (4×4×4 k-mesh) and 16 s (245 k-points) on 4 vCPUs (AMD EPYC).", "r²SCAN single point with band energies, 3 runs (7 atoms, 4×4×4 k-mesh): from 16 s (bands at 63 k-points) to 18 s (bands at 45 k-points) on 4 vCPUs (AMD EPYC), summing to 50 s.", "r²SCAN+SOC single point with band energies (7 atoms, 4×4×4 k-mesh, with a search for the band edges over many further k-points): 20 s on 16 vCPUs (AMD EPYC).", "Together these used 10 vCPU-minutes."]}}